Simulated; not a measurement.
{"formula": "ZnHf(SO4)3", "space_group": "R3c", "property": "surface energy and band edges", "of": {"face": "(0 1 -1 2)", "terminations": ["O, with SO2 at 1.22 Å beneath it as cut", "O, with SO2 at 1.30 Å beneath it as cut"]}, "method": {"name": "r²SCAN on a slab", "program": "dft"}, "notes": ["The cut parts a slightly buckled plane of atoms, and a face that ends in the whole plane can have very different values.", "The cut breaks 2.5 Hf–O (2.05 Å) and 2.5 Zn–O (2.05 Å) bonds per nm², for the two new faces together.", "The slab's two sides differ, so its energy and stress are their means, and any pair of numbers is in the order of the terminations.", "The slab is bare and stoichiometric. A learned potential (PET-OMat) chose its cut.", "The values leave out spin–orbit coupling.", "The remaining notes are on the crystal's structure and ground state.", "The gap in r²SCAN is typically 20 to 30% too narrow, by our tests."], "caution": "Some of these results are doubtful; see the notes after them.", "values": {"mean_surface_energy_J_per_m2": null, "ionisation_energy_eV": null, "electron_affinity_eV": null}, "structure": {"cell": {"a": 8.683, "c": 22.781}, "sites": [["Zn", "6a", 0, 0, 0.0016], ["Hf", "6a", 0, 0, 0.2086], ["S", "18b", 0.0095, 0.2933, 0.1023], ["O", "18b", 0.0334, 0.2084, 0.7596], ["O", "18b", 0.0443, 0.2155, 0.0513], ["O", "18b", 0.1573, 0.4615, 0.8216], ["O", "18b", 0.1545, 0.47, 0.1139]], "relaxed_in": "r²SCAN", "starting_structure": "a calculated one from the Materials Project", "slab": {"atoms": 102, "thickness_A": 18.8, "surface_cell": {"a": 8.68, "b": 9.1, "gamma": 90.0}}}, "ground_state": {"method": "r²SCAN", "program": "dft", "energy_above_hull_meV_per_atom": 0, "magnetic_order": "none"}, "notes_on_the_results": {"notes": ["As cut, the slab has an electric field inside, from a polar cut or from charge that passes between its sides, and it wasn't relaxed. Another termination of this face needn't have one. Such a field tilts a slab's levels, and makes its energy depend on its thickness. So its figures are unreliable, and none is given as a value."], "on_the_method": {"known_error": "None applies, since it gives no value."}}, "run_times": {"this_property": ["The learned potential PET-OMat, first guess at the structure, which DFT may not use (34 atoms): 17 s on 4 vCPUs (AMD EPYC).", "The learned potential PET-OMat, screening and relaxations of candidate slabs, 8 runs: from 12 s (at most 128 atoms) to 15 min (at most 200 atoms, 6 faces) on 16 vCPUs (AMD EPYC), summing to 56 min.", "r²SCAN single point, 17 runs: from 40 s (102 atoms, 2 k-points, cell with vacuum) to 22 min (204 atoms, 20 k-points, cell with vacuum) on 16 vCPUs, summing to 93 min.", "r²SCAN single point, 5 runs (34 atoms): from 55 s to 1.8 min (both of those: 36 k-points) on 4 vCPUs (Intel Xeon), summing to 6.6 min.", "r²SCAN single point (238 atoms, 21 k-points, cell with vacuum): 18 min on 32 vCPUs (Intel Xeon).", "r²SCAN relaxation in a fixed cell, 4 runs (cell with vacuum): from 2.5 min (170 atoms, 4 k-points, 8 steps) to 7.8 min (170 atoms, 2 k-points, 11 steps) on 16 vCPUs, summing to 18 min.", "r²SCAN single point with band energies, 2 runs (cell with vacuum): 6.7 min (170 atoms, 6 k-points, bands at 14 k-points) and 11 min (238 atoms, 3 k-points, bands at 10 k-points) on 16 vCPUs (Intel Xeon).", "r²SCAN single point with band energies (34 atoms, 16 k-points, bands at 1 k-point): 26 s on 4 vCPUs (Intel Xeon).", "HSE06 single point with band energies (34 atoms, 16 k-points, bands at 1 k-point): 58 s on 16 vCPUs (Intel Xeon).", "HSE06 single point (102 atoms, 2 k-points, cell with vacuum): 4.2 min on 16 vCPUs (Intel Xeon).", "Together these used 60 vCPU-hours.", "These runs were for 6 cuts of its faces together."]}}